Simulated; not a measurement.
{"formula": "KPdCr2O8", "space_group": "P-3", "property": "refractive index and optical absorption", "method": {"name": "r²SCAN by independent particles, moved to HSE06's gap, without excitons, local fields, phonons or spin–orbit coupling", "program": "dft", "known_error": "We have no test on magnets, and in our tests on 54 other crystals with direct gaps over 1.2 eV, it missed the refractive index measured below the gap by 3% on average."}, "notes": ["The onsets share the error of HSE06's gap. In our one test on a magnet of a 4d or 5d metal HSE06's gap was about 2 eV wider than the measured one, and in 44 magnetic insulators of 3d metals it missed by 0.7 eV on average.", "The remaining notes are on the crystal's structure and ground state.", "r²SCAN can choose the wrong magnetic order, or give one to a crystal that really has none."], "caution": "Some of these results are doubtful; see the notes after them.", "values": {"refractive_index_at_long_wavelengths": 2.4, "electronic_permittivity": 5.76, "refractive_index_at_589_nm": 2.31, "refractive_index_at_589_nm_by_polarisation": {"across c": 2.25, "along c": 2.45}, "birefringence_at_long_wavelengths": 0.229, "birefringence_at_589_nm": 0.486, "abbe_number": null, "onset_of_direct_absorption_at_1_per_μm_eV": 1.77, "onset_above_band_gap_eV": 0.14, "onset_of_direct_absorption_at_10_per_μm_eV": 1.87, "direct_absorption_at_589_nm_per_μm": 4.1, "efficiency_of_an_ideal_solar_cell_0.5_μm_thick_by_direct_absorption_percent": 21.3}, "structure": {"cell": {"a": 5.077, "c": 7.657}, "sites": [["K", "1a", 0, 0, 0], ["Pd", "1b", 0, 0, 0.5], ["Cr", "2d", "1/3", "2/3", 0.2715], ["O", "2d", "1/3", "2/3", 0.0626], ["O", "6g", 0.0418, 0.3374, 0.3377]], "relaxed_in": "r²SCAN", "starting_structure": "a calculated one from the Alexandria database"}, "ground_state": {"method": "r²SCAN", "program": "dft", "energy_above_hull_meV_per_atom": 25, "magnetic_order": "antiferromagnetic"}, "notes_on_the_results": {"notes": ["Every transition is moved up by 1.09 eV, which makes the least direct gap 1.77 eV, as in HSE06. The band gap in HSE06 is 1.63 eV, and without phonons nothing is absorbed between the two.", "The transition across r²SCAN's least direct gap is weak: its Kane energy 2|p|²/m is 0.01 eV, as a mean over polarisations (0.02 across c and 0.00 along c). No transition at that point up to 3.0 eV higher has a mean Kane energy of 1 eV. But absorption is strong just above that gap, so the transition across the least direct gap doesn't describe the edge.", "Some polarisation reaches 1 per μm at 1.77 eV, but from 2.42 to 2.62 eV none does, and only at 2.79 eV do they all. By axis, it is first reached at 1.77 eV across c and 2.77 eV along c. In between, the strongest absorption falls back to 0.00 per μm, at 2.53 eV.", "Up to 9 eV, the mean ε₂, smoothed by 0.1 eV, has 6 peaks, of which the lowest in energy and the most prominent are 2.5 at 1.9 eV, 4.2 at 3.2 eV, 6.5 at 4.8 eV and 5.6 at 5.9 eV.", "Light of 589 nm lies above the direct gap, so the index there is the real part of a complex one, which we haven't tested and which can change fast with the wavelength. The mean index doesn't rise from 656 nm to 486, where it is 2.92 and 2.70, so it has no Abbe number.", "Sunlight (AM1.5G) offers 24.6 mA/cm² above the band gap of 1.63 eV, of which a film 500 nm thick on a mirror, with no reflection at its front, absorbs 17.5 by direct transitions. With only the radiative loss of a perfect absorber with that gap, a film's efficiency would be 21.3%. That is as uncertain as the absorption near the edge.", "The shift exceeds the gap that it corrects, so the strength of the absorption near the edge is uncertain. Where that absorption is strong, the index is uncertain too, even at long wavelengths. In a magnet one shift for all transitions is crude, and those within an ion's own shell, which colour many such crystals, are missing. Its magnetic order, with its orbitals, has less symmetry than the given structure, and so adds to any difference between polarisations. Domains, or warmth, would average that part out.", "The order of its spins splits polarisations that the given structure makes alike, so the spread of the onsets is unsure, and the birefringence may owe something to that order.", "A weaker band lies below the main absorption, and the onset at 1 per μm may be either's.", "HSE06 can hold up moments and open a false gap in a compound of a 4d or 5d metal that is really a metal, as many ruthenates and molybdates are.", "The remaining notes are on the crystal's structure and ground state.", "In its magnetic order, a distortion strains the crystal by up to 1.8% and shifts atoms by up to 0.08 Å, which is averaged out in the structure that is given.", "Without a U, the gap in r²SCAN of a compound with moments on an open d shell can be several times too narrow."]}, "run_times": {"this_property": ["HSE06 single point with band energies (24 atoms, 24 k-points, bands at 7 k-points, spin-polarised): 78 s on 16 vCPUs (Intel Xeon).", "r²SCAN single point with independent-particle optics (24 atoms, 384 k-points, 206 bands, k·p interpolation between the k-points, spin-polarised): 7.3 min on 16 vCPUs (Intel Xeon).", "r²SCAN single point with independent-particle optics (24 atoms, 384 k-points, 1 k-point for the optics, 62 empty bands, spin-polarised): 4.4 min on 16 vCPUs (Intel Xeon).", "Together these used 3.5 vCPU-hours."]}}